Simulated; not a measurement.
{"formula": "MgPdF6", "space_group": "R-3", "property": "surface energy and band edges", "of": {"face": "(0 0 0 1)", "termination": "half a plane of Mg, with 3 F at 1.14 Å beneath it as cut"}, "method": {"name": "r²SCAN on a slab, with HSE06 for the band edges that are marked so", "program": "dft", "known_error": "In our tests on ten faces, ionisation energies were on average 0.4 eV off in HSE06 and 0.8 in r²SCAN, and up to 1.1 and 1.7 too low (MgO), and seven faces' affinities 0.3 and 0.4 eV off on average, and up to 0.9 and 1.2; the surface energy is untested."}, "notes": ["The band edges are the crystal's own, and leave out the face's states in the gap.", "The cut leaves half of one plane on each side, and a face that ends in a whole plane can have very different values.", "The cut breaks 14.1 Mg–F (1.99 Å) bonds per nm², for the two new faces together.", "The slab is bare and stoichiometric. A learned potential (PET-OMat) chose its cut and starting positions, from which r²SCAN relaxed it, with its middle held. A reconstruction may have been missed.", "The remaining notes are on the crystal's structure and ground state.", "In our tests on compounds of Rh, Ir, Pd, Pt or Au with oxygen or a halogen, the gap in r²SCAN was typically 30 to 50% narrower than HSE06's, which may itself be too wide."], "caution": "Some of these results are doubtful; see the notes after them.", "values": {"surface_energy_J_per_m2": 0.68, "ionisation_energy_eV": 10.53, "electron_affinity_eV": 8.07, "ionisation_energy_hse06_eV": 11.91, "electron_affinity_hse06_eV": 7.69, "gap_at_face_eV": 1.21, "filled_surface_states_above_valence_top_eV": 1.25, "tensile_surface_stress_averaged_over_directions_N_per_m": -0.9, "outer_atoms_move_out_from_slab_middle_A": {"Mg": -2.07}}, "structure": {"cell": {"a": 4.953, "c": 13.546}, "sites": [["Mg", "3a", 0, 0, 0], ["Pd", "3b", 0, 0, 0.5], ["F", "18f", 0.009, 0.3634, 0.2488]], "relaxed_in": "r²SCAN", "starting_structure": "a measured one from the Crystallography Open Database", "slab": {"atoms": 80, "thickness_A": 22.6, "surface_cell": {"a": 4.95, "b": 8.58, "gamma": 90.0}}}, "ground_state": {"method": "r²SCAN", "program": "dft", "energy_above_hull_meV_per_atom": 0, "magnetic_order": "none"}, "notes_on_the_results": {"notes": ["Relaxing forms new Mg–F bonds of 2.01 Å in place of severed ones.", "It moves Mg atoms by up to 2.1 Å, so the values are of a face that has rearranged, and may no longer end as it was cut."]}, "run_times": {"this_property": ["The learned potential PET-OMat, first guess at the structure, which DFT may not use (8 atoms): 10 s on 4 vCPUs (Intel Xeon).", "The learned potential PET-OMat, screening and relaxations of candidate slabs, 3 runs (at most 128 atoms): from 72 s (1 face) to 9.2 min (14 faces) on 16 vCPUs, summing to 12 min.", "r²SCAN relaxation in a fixed cell, 6 runs (cell with vacuum): from 18 s (24 atoms, 12 k-points, 6 steps) to 48 s (80 atoms, 8 k-points, 5 steps) on 16 vCPUs (AMD EPYC), summing to 3.1 min.", "r²SCAN single point, 8 runs (cell with vacuum): from 10 s (24 atoms, 20 k-points) to 38 s (80 atoms, 15 k-points) on 16 vCPUs (AMD EPYC), summing to 2.8 min.", "r²SCAN single point, 4 runs: from 11 s (8 atoms, 140 k-points) to 25 s (16 atoms, 90 k-points) on 4 vCPUs (AMD EPYC), summing to 67 s.", "r²SCAN single point with band energies, 3 runs (cell with vacuum): from 32 s (40 atoms, 20 k-points, bands at 38 k-points) to 78 s (80 atoms, 15 k-points, bands at 22 k-points) on 16 vCPUs (AMD EPYC), summing to 3.0 min.", "r²SCAN single point with band energies, 2 runs (8 atoms, bands at 1 k-point): 6 s (81 k-points) and 7 s (100 k-points) on 4 vCPUs (AMD EPYC).", "HSE06 single point with band energies (8 atoms, 100 k-points, bands at 1 k-point): 9 s on 16 vCPUs (AMD EPYC).", "HSE06 single point, 3 runs (cell with vacuum): from 2.2 min (24 atoms, 9 k-points) to 13 min (48 atoms, 6 k-points) on 16 vCPUs, summing to 24 min.", "Together these used 12 vCPU-hours.", "These runs were for 3 cuts of its faces together."]}}